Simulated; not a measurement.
{"formula": "TiRhAl", "space_group": "P-62m", "property": "relaxed structure and formation energy", "method": {"name": "r²SCAN", "program": "dft", "known_error": "On alloys and other crystals with few anions or none in our tests, it missed measured formation enthalpies by 0.05 eV per atom and volumes by 1.5% on average. Its competing phases and elements may have used any of our builds. Put on one zero, their energies agreed within 0.13 meV per atom in nine of ten, but about one magnetic run in fifty ended in another state."}, "notes": ["A learned potential took the relaxation's first steps, and DFT finished it. No distortion of lower symmetry was looked for, except any that an order of spins or orbitals brings, so the crystal may be unstable against one.", "The hull is built from a list of measured and predicted phases of these elements, in the same method. Most of those were relaxed by a learned potential and then loosely by DFT, which in a few left the potential's cell as it was.", "In our tests the cohesive energies of 22 transition metals missed by 0.4 eV per atom on average, and a compound carries its elements' errors in proportion.", "The states at the Fermi level are averaged over about 0.1 eV.", "A label such as Rh1 counts that element's sites, in the structure's order.", "The formation energy is relative to ω-Ti (lower in r²SCAN than its usual form), fcc Rh and fcc Al.", "Our list of phases has no other structure of this formula, so none was compared."], "structure": {"cell": {"a": 7.248, "c": 2.96}, "sites": [["Ti", "3f", 0.3841, 0, 0], ["Rh", "1a", 0, 0, 0], ["Rh", "2d", "1/3", "2/3", 0.5], ["Al", "3g", 0.7165, 0, 0.5]], "relaxed_in": "r²SCAN", "before_relaxation": {"source": "a calculated one from the Open Quantum Materials Database", "space_group": "P-62m", "cell": {"a": 7.294, "c": 2.955}, "sites": [["Ti", "3f", 0.3816, 0, 0], ["Rh", "1a", 0, 0, 0], ["Rh", "2d", "1/3", "2/3", 0.5], ["Al", "3g", 0.714, 0, 0.5]]}}, "values": {"formation_energy_eV_per_atom": -0.84, "energy_above_hull_meV_per_atom": 57, "cohesive_energy_eV_per_atom": 5.41, "band_gap_eV": 0.0, "states_at_fermi_level_per_eV_per_atom": 0.32, "unenhanced_sommerfeld_coefficient_mJ_per_K2_per_mol_of_atoms": 0.75, "density_g_per_cm3": 6.58, "volume_Å3_per_atom": 14.96, "magnetic_order": "none", "dimensions_of_bonding": 3, "is_polar": false, "nearest_neighbours_Å": {"Rh–Al": 2.53, "Ti–Rh": 2.7}, "neighbours": {"Ti": "5 Rh (4 at 2.70 and 1 at 2.78 Å), 6 Al (2 at 2.83 and 4 at 2.91 Å) and 2 Ti at 2.96 Å", "Rh1": "6 Al at 2.53 Å, 3 Ti at 2.78 Å and 2 Rh at 2.96 Å", "Rh2": "3 Al at 2.62 Å, 6 Ti at 2.70 Å and 2 Rh at 2.96 Å", "Al": "4 Rh (2 at 2.53 and 2 at 2.62 Å), 6 Ti (2 at 2.83 and 4 at 2.91 Å) and 2 Al at 2.96 Å [anticuboctahedron]"}, "lowest_mixture_of_other_formulas": [{"formula": "Ti13Rh8Al9", "space_group": "R3m", "share_of_atoms": 0.714, "formation_energy_eV_per_atom": -0.801, "structure_is_by_analogy": true}, {"formula": "RhAl", "space_group": "Pm-3m", "share_of_atoms": 0.191, "formation_energy_eV_per_atom": -1.167, "structure_is_from": "the Materials Project"}, {"formula": "Rh2TiAl", "space_group": "I4/mmm", "share_of_atoms": 0.095, "formation_energy_eV_per_atom": -1.077, "structure_is_from": "OQMD"}], "energy_above_that_mixture_meV_per_atom": 57}, "notes_on_the_results": {"notes": ["No lower state came from starting with parallel or opposed spins."]}, "run_times": {"relaxation_and_ground_state": ["The learned potential PET-MAD, first guess at the structure, which DFT may not use (9 atoms): 12 s on 4 vCPUs (AMD EPYC).", "r²SCAN single point, 9 runs: from 15 s (9 atoms, 300 k-points, light settings) to 53 s (18 atoms, 150 k-points, spin-polarised, light settings) on 4 vCPUs (Intel Xeon), summing to 4.8 min.", "r²SCAN single point, 3 runs (18 atoms, 216 k-points, spin-polarised, light settings): 13 to 26 s each on 16 vCPUs (AMD EPYC), summing to 57 s.", "r²SCAN relaxation (9 atoms, 325 k-points, 5 steps): 20 s on 4 vCPUs (Intel Xeon).", "r²SCAN single point with band energies (9 atoms, 468 k-points, bands at 156 k-points): 9 s on 16 vCPUs (AMD EPYC).", "Together these used 39 vCPU-minutes."]}}